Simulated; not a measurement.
{"formula": "La2CoSn2", "space_group": "C2/m", "property": "relaxed structure and formation energy", "method": {"name": "r²SCAN", "program": "dft", "known_error": "On magnetic metals in our tests, it missed measured formation enthalpies by 0.08 eV per atom and volumes by 2% on average. Its competing phases and elements may have used any of our builds. Put on one zero, their energies agreed within 0.13 meV per atom in nine of ten, but about one magnetic run in fifty ended in another state."}, "notes": ["The values with spin–orbit coupling rest on a further run, with no atom moved and the spins started along c. All the others leave it out.", "The hull is built from a list of measured and predicted phases of these elements, in the same method. Most of those were relaxed by a learned potential and then loosely by DFT, which in a few left the potential's cell as it was.", "In our tests the cohesive energies of 22 transition metals missed by 0.4 eV per atom on average, and a compound carries its elements' errors in proportion.", "The states at the Fermi level are averaged over about 0.1 eV.", "A label such as La1 counts that element's sites, in the structure's order.", "The formation energy is relative to double hcp La, ferromagnetic fcc Co (lower in r²SCAN than its usual form) and grey Sn.", "Our list of phases has no other structure of this formula, so none was compared.", "r²SCAN puts the magnetic metals Cr, Fe and Co too low in energy beside many of their compounds, so one that has been made can seem unstable, most of all where that element is among its competing phases. In our tests, the formation energies of CoSb, Co₂P, Zr₂Co, HfCo₂, FeGe, FeSi and Cr₃Si lay about 0.1 to 0.2 eV per atom above measured ones, but those of Pt's alloys with Cr or Fe (CrPt₃, FePt, FePt₃ and Fe₃Pt) lay about as far below. r²SCAN puts grey tin, the reference for Sn, about 0.1 eV per atom too far below white tin, the metal (against the real difference in Mehl et al., arXiv:2010.07168). So a metal's formation energy can be about 0.1 eV too high for each Sn atom, as our fit to measured intermetallics also finds, with a wide scatter. That changes its energy above the hull only where elemental Sn is a competing phase.", "r²SCAN can give a metal moments that are too large, or that the real one lacks, and can choose the wrong order."], "caution": "Some of these results are doubtful; see the notes after them.", "structure": {"cell": {"a": 11.62, "b": 4.672, "c": 11.804, "beta": 120.94}, "sites": [["La", "4i", 0.0843, 0, 0.3898], ["La", "4i", 0.3198, 0, 0.8418], ["Co", "4i", 0.4129, 0, 0.1759], ["Sn", "4i", 0.0849, 0, 0.9336], ["Sn", "4i", 0.3697, 0, 0.3761]], "relaxed_in": "r²SCAN", "before_relaxation": {"source": "a guess, made by putting other elements into a known structure and scaling its cell", "space_group": "C2/m", "cell": {"a": 11.669, "b": 4.492, "c": 11.748, "beta": 118.37}, "sites": [["La", "4i", 0.0965, 0, 0.3909], ["La", "4i", 0.293, 0, 0.8555], ["Co", "4i", 0.4447, 0, 0.193], ["Sn", "4i", 0.0471, 0, 0.9187], ["Sn", "4i", 0.3846, 0, 0.3849]]}}, "values": {"formation_energy_eV_per_atom": -0.612, "energy_above_hull_meV_per_atom": 123, "cohesive_energy_eV_per_atom": 4.43, "band_gap_eV": 0.0, "states_at_fermi_level_per_eV_per_atom": 0.32, "unenhanced_sommerfeld_coefficient_mJ_per_K2_per_mol_of_atoms": 0.76, "density_g_per_cm3": 6.94, "volume_Å3_per_atom": 27.48, "magnetic_order": "antiferromagnetic", "kind_of_order_is_decided_in_this_method": true, "net_moment_μB_per_formula_unit": 0.0, "formation_energy_with_spin_orbit_eV_per_atom": -0.616, "band_gap_with_spin_orbit_eV": 0.0, "states_at_fermi_level_with_spin_orbit_per_eV_per_atom": 0.32, "dimensions_of_bonding": 3, "is_polar": false, "nearest_neighbours_Å": {"Co–Sn": 2.66, "La–Co": 3.22}, "neighbours": {"La1": "2 Co at 3.26 Å, 6 Sn at 3.27 to 3.44 Å and 6 La at 3.98 to 4.16 Å", "La2": "4 Co (1 at 3.22, 2 at 3.50 and 1 at 3.51 Å), 7 Sn at 3.27 to 3.56 Å and 2 La at 3.92 and 4.04 Å", "Co": "4 Sn (1 at 2.66, 2 at 2.68 and 1 at 3.39 Å) and 6 La at 3.22 to 3.51 Å", "Sn1": "3 Co (2 at 2.68 and 1 at 3.39 Å, the nearest two 122° apart), 1 Sn at 3.09 Å and 6 La (3 at 3.27, 1 at 3.42 and 2 at 3.56 Å)", "Sn2": "1 Co at 2.66 Å, 1 Sn at 2.94 Å (Co–Sn–Sn 108°) and 7 La at 3.33 to 3.44 Å"}, "lowest_mixture_of_other_formulas": [{"formula": "LaSn", "space_group": "Cmcm", "share_of_atoms": 0.8, "formation_energy_eV_per_atom": -0.919, "structure_is_from": "the Materials Project"}, {"formula": "Co", "share_of_atoms": 0.2}], "energy_above_that_mixture_meV_per_atom": 123}, "notes_on_the_results": {"notes": ["DFT reaches this structure both by itself and after a learned potential has taken the relaxation's first steps. No distortion of lower symmetry was looked for, except any that an order of spins or orbitals brings, so the crystal may be unstable against one.", "The crystal's relaxation moved far from the starting structure."]}, "run_times": {"relaxation_and_ground_state": ["The learned potential PET-OMat, first guess at the structure, which DFT may not use (10 atoms): 10 s on 4 vCPUs (AMD EPYC).", "r²SCAN single point, 3 runs (10 atoms): from 15 s (128 k-points, light settings) to 30 s (40 k-points, spin-polarised) on 4 vCPUs (AMD EPYC), summing to 65 s.", "r²SCAN single point, 18 runs (spin-polarised): from 11 s (10 atoms, 128 k-points, light settings) to 98 s (20 atoms, 242 k-points) on 16 vCPUs (AMD EPYC), summing to 8.9 min.", "r²SCAN relaxation, 4 runs (spin-polarised): from 25 s (10 atoms, 64 k-points, 9 steps) to 76 s (10 atoms, 180 k-points, 13 steps) on 16 vCPUs (AMD EPYC), summing to 3.3 min.", "r²SCAN single point with band energies (20 atoms, 242 k-points, bands at 125 k-points, spin-polarised): 2.5 min on 16 vCPUs (AMD EPYC).", "r²SCAN single point with density of states (20 atoms, 54 k-points, 432-point k-mesh for the density of states, spin-polarised): 71 s on 16 vCPUs (AMD EPYC).", "r²SCAN+SOC single point with density of states (20 atoms, 54 k-points, 432-point k-mesh for the density of states): 6.1 min on 16 vCPUs (AMD EPYC).", "Together these used 5.9 vCPU-hours."]}}